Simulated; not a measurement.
{"formula": "Pb5(PO4)3Cl", "space_group": "P6_3/m", "property": "band gap under pressure", "method": {"name": "r²SCAN, from cells of slightly less and more volume with the shape and atoms relaxed, at 0 K", "program": "dft", "known_error": "In our tests of r²SCAN on nine mostly stiff crystals without moments, the gap's dE/d ln V was on average 1.0 eV from the measured one and its dE/dP 7 meV per GPa, though a soft crystal's error per GPa can be many times that."}, "notes": ["The slopes leave out spin–orbit coupling, which can change them.", "The remaining notes are on the crystal's structure and ground state.", "The gap in r²SCAN is typically 20 to 30% too narrow, by our tests.", "With spin–orbit coupling a gap in r²SCAN is usually too narrow, so it needn't be nearer the real one than the gap without."], "caution": "Some of these results are doubtful; see the notes after them.", "structure": {"cell": {"a": 10.041, "c": 7.312}, "sites": [["Pb", "4f", "1/3", "2/3", 0.0053], ["Pb", "6h", 0.257, 0.0108, 0.25], ["P", "6h", 0.4108, 0.3778, 0.25], ["O", "6h", 0.1417, 0.6549, 0.25], ["O", "6h", 0.5279, 0.1186, 0.25], ["O", "12i", 0.0889, 0.3612, 0.5798], ["Cl", "2b", 0, 0, 0]], "relaxed_in": "r²SCAN", "starting_structure": "a measured one from the Crystallography Open Database"}, "values": {"gap_slope_with_pressure_meV_per_GPa": -16.7, "gap_slope_with_log_volume_eV": 1.0, "least_direct_gap_slope_with_log_volume_eV": 0.4, "hydrostatic_bulk_modulus_GPa": 60.1}, "ground_state": {"method": "r²SCAN", "program": "dft", "energy_above_hull_meV_per_atom": 0, "band_gap_eV": 3.83, "band_gap_with_spin_orbit_eV": 3.41, "magnetic_order": "none"}, "notes_on_the_results": {"notes": ["With 2% less and more volume (steps of 0.02 in ln V), and the shape and atoms relaxed, the pressure changes by +1.31 and −1.10 GPa, which is a bulk modulus of 60.1 GPa. Each 1% of volume changes a by 0.40% and c by 0.20%.", "The r²SCAN gap changes by −18 meV when squeezed and by +22 meV when stretched, so dE/d ln V is 1.00 eV and dE/dP is −16.7 meV per GPa.", "The least direct gap changes by −7 meV when squeezed and by +10 meV when stretched, so its dE/d ln V is 0.40 eV and its dE/dP is −6.7 meV per GPa.", "Its elastic constants give a hydrostatic bulk modulus of 56.7 GPa instead, so the modulus and any slopes are rough.", "A slope of under 1 eV in the volume is within the method's error, so even its sign is unsure.", "The remaining notes are on the crystal's structure and ground state.", "The ground state's band edges weren't searched for again with spin–orbit coupling, so its gap with that may be too wide."]}, "run_times": {"this_property": ["r²SCAN relaxation in a fixed cell, 5 runs (42 atoms, 80 k-points): from 24 s (3 steps) to 70 s (6 steps) on 16 vCPUs (Intel Xeon), summing to 3.5 min.", "r²SCAN single point with band energies, 3 runs (42 atoms, bands at 24 k-points): from 21 s to 31 s (both of those: 36 k-points) on 16 vCPUs (Intel Xeon), summing to 79 s.", "Together these used 78 vCPU-minutes."]}}